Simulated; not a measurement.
{"material": "Fe(110) on Ti-ended TiB₂(0001) (aluminium diboride structure)", "family": "metal films on borides", "design": {"metal": "Fe(110)", "substrate": "TiB2(0001):Ti"}, "interface": "Fe(110) on Ti-ended TiB₂(0001) (aluminium diboride structure)", "metal_structure": "bcc", "model": "A clean film on a clean face, at 0 K. It is strained to a common cell with at least six of its atoms to a layer, and never to a smaller one or a multiple of that, even where the two lattices match, so it usually meets the face at many different sites. The work of adhesion is the work to part them, or twice the metal's surface energy if that is less. The contact angle follows from it by the Young–Dupré equation.", "method": "r²SCAN+rVV10 with PAW at 450 eV, in the DFT code. The learned potential PET-MAD searched for the face's reconstruction and the film's placing, and DFT relaxed the lowest that it found, with the ceramic's lower half held and the film's outer layers rigid. There is no dipole correction. Each material's crystal and surface energy, and an insulator's band edges, were calculated once beforehand, and aren't among this design's timed runs.", "check_against_measurements": {"summary": "The work of adhesion was compared with published wetting, mostly read at second hand (Samsonov 1973, Passerone 2006 and 2007, and others). Nearly all is of liquid drops, whose works were divided by 0.78, the median ratio of the liquids' measured tensions to the calculated surface energies. On 18 pairs, changes were 1.21 J/m² off, against 1.36 for predicting none. All 18 were calculated to wet fully, though 13 were measured at over 90°, perhaps on oxidised faces. Each value is then twice the metal's surface energy, whatever the substrate. With one disputed pair, Cu on TiB₂, the method is no better than predicting no change. The height is unchecked. Those pairs are all on TiB₂, ZrB₂ and HfB₂, so the other borides are unchecked, as are films of Sb, Bi and compounds.", "properties": {"work of adhesion": {"bar": "missed, with an error in a change of 1.21 J/m² where at most 0.45 was allowed, and 55% of signs right where 80% were needed", "least_change_taken_as_resolved": "1.3 J/m²"}}}, "warnings": ["PET-MAD has no spin and distorts iron films, so this placing is little better than random. A defect left in the film can lower the work by about 0.25 J/m².", "The pair was screened for reactions by a potential with no spin, which can miss this metal's."], "caution": "Some of these results are doubtful; see the notes after them.", "work_of_adhesion_J_per_m2": 4.69, "work_to_part_J_per_m2": 4.69, "work_to_part_before_sides_relax_J_per_m2": 4.81, "work_to_part_by_PET_MAD_J_per_m2": 6.03, "given_back_as_sides_relax_J_per_m2": {"film": 0.08, "ceramic": 0.04}, "contact_angle_degrees": 49, "metal_surface_energy_J_per_m2": 2.84, "ceramic_surface_energy_mean_of_both_faces_J_per_m2": 4.68, "first_layer_above_highest_ceramic_atom_angstrom": 2.24, "first_layer_to_nearest_ceramic_atom": {"Fe–Ti": {"least_angstrom": 2.41, "mean_angstrom": 2.55, "film_atoms": 11, "film_atoms_near_the_least": 11, "near_means_within_angstrom": 0.35}, "Fe–B": {"least_angstrom": 3.8, "mean_angstrom": 3.9, "film_atoms": 11, "film_atoms_near_the_least": 10, "near_means_within_angstrom": 0.35}}, "in_the_top_angstrom_of_a_cell_of_the_bare_face": "1 Ti", "area_angstrom2": 63.3, "film_principal_strains": [0.0319, -0.0323], "angle_as_laid_between_film_shortest_in_plane_bond_and_face_shortest_repeat_degrees": 10.9, "k_mesh": [4, 3, 1], "structure_relaxed_by_PET_MAD": {"cell_angstrom": [[6.045, 0.0, 0.0], [0.0, 10.47, 0.0], [0.0, 0.0, 26.686]], "elements": ["Ti", "Ti", "Ti", "Ti", "Ti", "Ti", "Ti", "Ti", "B", "B", "B", "B", "B", "B", "B", "B", "B", "B", "B", "B", "B", "B", "B", "B", "Ti", "Ti", "Ti", "Ti", "Ti", "Ti", "Ti", "Ti", "B", "B", "B", "B", "B", "B", "B", "B", "B", "B", "B", "B", "B", "B", "B", "B", "Ti", "Ti", "Ti", "Ti", "Ti", "Ti", "Ti", "Ti", "B", "B", "B", "B", "B", "B", "B", "B", "B", "B", "B", "B", "B", "B", "B", "B", "Fe", "Fe", "Fe", "Fe", "Fe", "Fe", "Fe", "Fe", "Fe", "Fe", "Fe", "Fe", "Fe", "Fe", "Fe", "Fe", "Fe", "Fe", "Fe", "Fe", "Fe", "Fe", "Fe", "Fe", "Fe", "Fe", "Fe", "Fe", "Fe", "Fe", "Fe", "Fe", "Fe", "Fe", "Fe", "Fe", "Fe", "Fe", "Fe", "Fe", "Fe", "Fe", "Fe", "Fe"], "positions_angstrom": [[-0.001, 5.228, 13.524], [1.519, 7.945, 13.538], [0.006, 10.474, 13.513], [1.482, 2.598, 13.464], [3.024, 5.232, 13.587], [4.566, 7.869, 13.443], [3.037, 10.474, 13.436], [4.521, 2.541, 13.512], [-0.01, 3.486, 11.891], [1.514, 6.118, 11.906], [0.011, 8.736, 11.86], [1.506, 0.874, 11.861], [3.017, 3.49, 11.904], [4.537, 6.1, 11.887], [3.029, 8.725, 11.851], [4.536, 0.87, 11.859], [1.506, 4.371, 11.894], [3.025, 6.981, 11.909], [1.516, 9.603, 11.857], [3.015, 1.746, 11.853], [4.528, 4.357, 11.898], [0.011, 6.986, 11.889], [4.543, 9.598, 11.862], [-0.004, 1.739, 11.851], [0.001, 5.236, 10.27], [1.515, 7.848, 10.262], [0.001, 0.001, 10.25], [1.509, 2.625, 10.26], [3.022, 5.237, 10.274], [4.537, 7.848, 10.259], [3.024, 0.001, 10.251], [4.531, 2.624, 10.26], [0.0, 3.49, 8.652], [1.511, 6.108, 8.652], [0.0, 8.725, 8.652], [1.511, 0.872, 8.652], [3.022, 3.49, 8.652], [4.534, 6.108, 8.652], [3.022, 8.725, 8.652], [4.534, 0.872, 8.652], [1.511, 4.363, 8.652], [3.023, 6.98, 8.652], [1.511, 9.598, 8.652], [3.023, 1.745, 8.652], [4.534, 4.363, 8.652], [0.0, 6.98, 8.652], [4.534, 9.598, 8.652], [0.0, 1.745, 8.652], [0.0, 5.235, 6.996], [1.511, 7.853, 6.996], [0.0, 0.0, 6.996], [1.511, 2.618, 6.996], [3.022, 5.235, 6.996], [4.534, 7.853, 6.996], [3.022, 0.0, 6.996], [4.534, 2.618, 6.996], [0.0, 3.49, 5.5], [1.511, 6.108, 5.5], [0.0, 8.725, 5.5], [1.511, 0.872, 5.5], [3.022, 3.49, 5.5], [4.534, 6.108, 5.5], [3.022, 8.725, 5.5], [4.534, 0.872, 5.5], [1.511, 4.363, 5.5], [3.023, 6.98, 5.5], [1.511, 9.598, 5.5], [3.023, 1.745, 5.5], [4.534, 4.363, 5.5], [0.0, 6.98, 5.5], [4.534, 9.598, 5.5], [0.0, 1.745, 5.5], [6.185, 12.212, 15.401], [8.615, 12.625, 15.584], [6.982, 14.648, 15.603], [10.684, 14.18, 15.509], [9.126, 15.774, 15.952], [7.399, 17.303, 15.632], [11.07, 16.901, 15.418], [9.405, 18.876, 15.429], [7.776, 20.741, 15.417], [11.844, 19.296, 15.628], [10.255, 10.736, 15.619], [6.261, 10.629, 17.224], [8.619, 11.162, 17.372], [6.957, 13.067, 17.361], [10.712, 12.454, 17.207], [9.08, 14.092, 17.334], [7.476, 16.009, 17.494], [11.266, 15.361, 17.377], [9.582, 17.418, 17.308], [7.846, 19.199, 17.201], [11.914, 17.81, 17.378], [10.267, 19.753, 17.383], [6.096, 11.946, 19.168], [8.295, 12.897, 19.168], [6.646, 14.801, 19.168], [10.493, 13.849, 19.168], [8.844, 15.753, 19.168], [7.196, 17.657, 19.168], [11.042, 16.705, 19.168], [9.394, 18.609, 19.168], [7.745, 20.512, 19.168], [11.592, 19.56, 19.168], [9.943, 10.994, 19.168], [5.822, 10.518, 21.186], [8.02, 11.47, 21.186], [6.371, 13.373, 21.186], [10.218, 12.422, 21.186], [8.57, 14.325, 21.186], [6.921, 16.229, 21.186], [10.768, 15.277, 21.186], [9.119, 17.181, 21.186], [7.47, 19.084, 21.186], [11.317, 18.133, 21.186], [9.669, 20.036, 21.186]]}, "structure_relaxed_by_DFT": {"cell_angstrom": [[6.045, 0.0, 0.0], [0.0, 10.47, 0.0], [0.0, 0.0, 26.686]], "elements": ["Ti", "Ti", "Ti", "Ti", "Ti", "Ti", "Ti", "Ti", "B", "B", "B", "B", "B", "B", "B", "B", "B", "B", "B", "B", "B", "B", "B", "B", "Ti", "Ti", "Ti", "Ti", "Ti", "Ti", "Ti", "Ti", "B", "B", "B", "B", "B", "B", "B", "B", "B", "B", "B", "B", "B", "B", "B", "B", "Ti", "Ti", "Ti", "Ti", "Ti", "Ti", "Ti", "Ti", "B", "B", "B", "B", "B", "B", "B", "B", "B", "B", "B", "B", "B", "B", "B", "B", "Fe", "Fe", "Fe", "Fe", "Fe", "Fe", "Fe", "Fe", "Fe", "Fe", "Fe", "Fe", "Fe", "Fe", "Fe", "Fe", "Fe", "Fe", "Fe", "Fe", "Fe", "Fe", "Fe", "Fe", "Fe", "Fe", "Fe", "Fe", "Fe", "Fe", "Fe", "Fe", "Fe", "Fe", "Fe", "Fe", "Fe", "Fe", "Fe", "Fe", "Fe", "Fe", "Fe", "Fe"], "positions_angstrom": [[-0.004, 5.238, 13.464], [1.515, 7.922, 13.462], [0.0, 10.478, 13.456], [1.478, 2.616, 13.442], [3.023, 5.222, 13.464], [4.569, 7.852, 13.449], [3.03, 10.47, 13.435], [4.529, 2.556, 13.46], [-0.008, 3.488, 11.889], [1.515, 6.115, 11.907], [0.006, 8.732, 11.879], [1.508, 0.875, 11.875], [3.017, 3.484, 11.899], [4.538, 6.104, 11.896], [3.031, 8.726, 11.88], [4.532, 0.867, 11.876], [1.506, 4.367, 11.895], [3.028, 6.985, 11.904], [1.516, 9.606, 11.878], [3.016, 1.744, 11.877], [4.53, 4.355, 11.903], [0.008, 6.984, 11.891], [4.539, 9.596, 11.877], [-0.005, 1.741, 11.877], [0.0, 5.236, 10.273], [1.514, 7.85, 10.27], [0.001, -0.0, 10.261], [1.51, 2.621, 10.269], [3.022, 5.236, 10.28], [4.535, 7.85, 10.27], [3.023, -0.0, 10.264], [4.531, 2.622, 10.268], [0.0, 3.49, 8.652], [1.511, 6.108, 8.652], [0.0, 8.725, 8.652], [1.511, 0.872, 8.652], [3.022, 3.49, 8.652], [4.534, 6.108, 8.652], [3.022, 8.725, 8.652], [4.534, 0.872, 8.652], [1.511, 4.363, 8.652], [3.023, 6.98, 8.652], [1.511, 9.598, 8.652], [3.023, 1.745, 8.652], [4.534, 4.363, 8.652], [0.0, 6.98, 8.652], [4.534, 9.598, 8.652], [0.0, 1.745, 8.652], [0.0, 5.235, 6.996], [1.511, 7.853, 6.996], [0.0, 0.0, 6.996], [1.511, 2.618, 6.996], [3.022, 5.235, 6.996], [4.534, 7.853, 6.996], [3.022, 0.0, 6.996], [4.534, 2.618, 6.996], [0.0, 3.49, 5.5], [1.511, 6.108, 5.5], [0.0, 8.725, 5.5], [1.511, 0.872, 5.5], [3.022, 3.49, 5.5], [4.534, 6.108, 5.5], [3.022, 8.725, 5.5], [4.534, 0.872, 5.5], [1.511, 4.363, 5.5], [3.023, 6.98, 5.5], [1.511, 9.598, 5.5], [3.023, 1.745, 5.5], [4.534, 4.363, 5.5], [0.0, 6.98, 5.5], [4.534, 9.598, 5.5], [0.0, 1.745, 5.5], [6.369, 12.053, 15.661], [8.67, 12.906, 15.678], [6.967, 14.792, 15.691], [10.793, 14.019, 15.714], [9.072, 15.794, 15.871], [7.336, 17.54, 15.743], [11.188, 16.746, 15.694], [9.45, 18.654, 15.682], [7.882, 20.561, 15.663], [11.74, 19.498, 15.661], [10.225, 11.008, 15.666], [6.038, 10.548, 17.698], [8.247, 11.494, 17.72], [6.606, 13.392, 17.728], [10.452, 12.453, 17.715], [8.794, 14.334, 17.761], [7.124, 16.252, 17.751], [10.994, 15.307, 17.748], [9.327, 17.228, 17.758], [7.67, 19.112, 17.718], [11.516, 18.169, 17.725], [9.874, 20.08, 17.718], [6.329, 11.973, 19.751], [8.527, 12.925, 19.751], [6.878, 14.829, 19.751], [10.725, 13.877, 19.751], [9.077, 15.781, 19.751], [7.428, 17.684, 19.751], [11.275, 16.733, 19.751], [9.626, 18.636, 19.751], [7.978, 20.54, 19.751], [11.824, 19.588, 19.751], [10.176, 11.021, 19.751], [6.054, 10.546, 21.769], [8.252, 11.497, 21.769], [6.604, 13.401, 21.769], [10.45, 12.449, 21.769], [8.802, 14.353, 21.769], [7.153, 16.257, 21.769], [11.0, 15.305, 21.769], [9.351, 17.208, 21.769], [7.703, 19.112, 21.769], [11.55, 18.16, 21.769], [9.901, 20.064, 21.769]]}, "notes_on_the_results": {"warnings": ["Some of the ceramic's atoms have moments in the joined cell, so its bare slab was relaxed with spin too, from those moments. That lowered it by 0.29 J/m², with moments that ended at up to 0.49 μB. The work to part allows for this, though only roughly, since the two cells' moments needn't be arranged alike. The ceramic's surface energy doesn't."]}, "run_times": ["search of a film's placings with PET-MAD (116 atoms): 173 s on 16 vCPUs (AMD EPYC).", "r²SCAN+rVV10 relaxation of a slab (116 atoms): 667 s on 60 vCPUs (AMD EPYC).", "r²SCAN+rVV10 relaxation of a slab, 5 runs (44 to 72 atoms): 28 to 324 s each on 16 vCPUs (AMD EPYC)."]}